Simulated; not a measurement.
{"film": "amorphous In–Ga–Zn oxide (In:Ga:Zn = 1:1:2)", "defect": "an oxygen vacancy", "method": "Plane-wave PAW DFT in VASP 6.6.1, with the potentials In_d, Ga_d_GW, Zn, O and H, at 450 eV, in a periodic amorphous cell of about 72 metal atoms, made self-consistent at the one k-point (¼, ¼, ¼). Each run begins with a rough one in PBEsol, which in a charged cell gives a BRMIX warning, as it starts from neutral atoms. Every run is a single point at a structure that r²SCAN relaxed in our DFT code, in a cell that a learned potential had quenched. A defect's structure is a minimum from a search about one site. It needn't be the lowest there, nor its charge the stable one. The cell has one defect for about 100 O, and a uniform background cancels any charge. Its O are matched to the perfect film's by the least movement, which also names any vacant site, and a distance from the defect is from the nearest of that site and its H. r²SCAN and LAK are meta-GGAs, and HSE06 is a screened hybrid. A quadrupole coupling, as NMR sees it, is C_Q = eQV_zz/h, where V_zz is the largest principal value in size of the electric field gradient at the nucleus, with the atoms at rest and no spin. η is that tensor's asymmetry, from 0 to 1, and near 1 the sign of C_Q means little. Q is 2.85783 for ²H, −25.58 for ¹⁷O, 772 for ¹¹⁵In, 107 for ⁷¹Ga and 122 for ⁶⁷Zn, in mb (Pyykkö, Mol. Phys. 116, 1328, 2018), the last good to 8%. The cores are frozen, so their polarisation is left out. The atoms described are any H, any hydroxyl's O, the nearest metal to any H on metal and, where electrons are trapped, the nearby metal or pair of metals whose spheres gain most s electrons in r²SCAN. Beside an H, those must also match the metals that hold the electrons in our DFT code. If that leaves no O or no metal, the most changed one is added, which is that within 4 Å whose 1s level the defect moves most, up or down. In, Ga and Zn count as bonded to O within 2.65, 2.35 and 2.5 Å, and to H within 2.45, 2.2 and 2.25, and H to O within 1.3.", "film's_making": "The film is modelled by 8 cubic, periodic and stoichiometric cells of 162 atoms, with no surface and no hydrogen of their own. A learned potential cooled each from a melt, at 30 K/ps from 1,900 to 700 K, at no pressure. Most compositions were cooled more slowly, but those like this one then tend to crystallise. r²SCAN relaxed the cells to zero pressure, though a cube keeps a shear stress of about 1 GPa, and aged them: it put a vacancy (neutral, and +2) or a proton at each O, or a hydride beside each metal atom, relaxed, undid that and relaxed again, and kept any form that was over 0.04 eV lower with no O–O or metal–metal bond. A wider search can still find lower ones. A sputtered or ALD film isn't made so, and its structure may differ.", "known_errors": "Against PySCF's r²SCAN with all electrons in 11 small molecules, the gradients at In, Ga and Zn were on average 10 to 12% too small with the usual potentials, and 2 to 4% with semicore ones, which free the next s and p shells. With either they were about 4% too small at O, and 3% too large at H. In four cells of amorphous InGaZnO₄, semicore potentials raised In's by 10%, Ga's by 9% and Zn's by 4%. No value here is corrected for that. In five defects' cells with the usual potentials, a cutoff of 600 eV or four k-points moved an element's in r²SCAN by under 1% on average. No larger cell was tried, and no second code has repeated a film.", "lab_check": "Against seven measured couplings of Zn, Ga and O in crystalline oxides and hydroxides, r²SCAN's median miss was 20%, which misses our bar of 15%, LAK's 20% and HSE06's 18%. r²SCAN's were 20 to 26% too small at three Ga, 43% at the one Zn, and up to 17% too large at three O. With semicore potentials, which we tried afterwards, its median miss was 18%. We found none at In or H, or in a film.", "series": "Quadrupole couplings: oxygen vacancies in amorphous In–Ga–Zn oxide (In:Ga:Zn = 1:1:2)", "cell": {"name": "cell 5, site 118", "atoms_with_no_defect": "In18 Ga18 Zn36 O90", "side_Å": 12.83, "film's_density_g/cm³": 5.67}, "charge": "0", "metals_about_the_vacant_site_in_the_perfect_film": "InGaZn", "atoms_within_4_Å_of_the_defect_or_described_below,_by_their_numbers_in_this_cell,_xyz_in_Å": "the vacant site: 0.00 0.00 0.00; Ga 22: -0.33 1.31 -0.34; In 0: -0.13 -1.48 -0.95; O 145: -1.01 1.60 1.42; Zn 61: -1.63 -0.41 1.67; O 128: 1.13 -2.17 0.62; O 89: -2.03 -1.68 0.24; O 124: -2.26 1.43 -0.93; O 74: 2.29 1.58 1.25; O 111: 0.46 3.05 -0.47; O 149: -0.36 -0.55 3.10; Zn 41: -2.85 -0.45 -1.45; O 122: -1.55 -1.19 -2.58; Zn 47: 1.09 -1.79 2.52; Ga 23: 3.25 1.50 -0.32; O 101: -3.35 0.49 1.74; In 1: -0.34 1.63 3.42; Zn 46: 1.41 3.37 1.21; O 160: 2.83 1.65 -2.14; O 131: -0.05 -3.59 -1.60", "nuclei": [{"nucleus": "¹⁷O of atom 145", "is": "the most changed O within 4 Å", "neighbours_(and_how_many_O_each_metal_has)": "Ga at 1.91 Å (3 O), Zn at 2.11 Å (4 O), In at 2.12 Å (5 O), In at 2.31 Å (6 O)", "from_the_defect_Å": 2.36, "in_the_perfect_film": "Ga at 1.87 Å (4 O), In at 2.09 Å (5 O), In at 2.21 Å (7 O), Zn at 2.44 Å (5 O)", "moved_from_there_Å": 0.51, "in_the_perfect_film_in_r²SCAN": {"C_Q_MHz": 4.77, "η": 0.58}, "C_Q_MHz": {"r²SCAN": 3.24, "LAK": 3.13, "HSE06": 3.3}, "η": {"r²SCAN": 0.95, "LAK": 0.94, "HSE06": 0.95}}, {"nucleus": "⁷¹Ga of atom 22", "is": "a metal with a share of the trapped electrons", "neighbours": "O at 1.91, 1.91 and 2.02 Å; nearest metal In at 2.86 Å", "from_the_defect_Å": 1.4, "in_the_perfect_film": "O at 1.78, 1.84, 1.87 and 1.93 Å; nearest metal Zn at 2.79 Å", "moved_from_there_Å": 0.47, "s_electrons_gained_in_r²SCAN": 0.1, "in_the_perfect_film_in_r²SCAN": {"C_Q_MHz": -24.1, "η": 0.49}, "C_Q_MHz": {"r²SCAN": -22.4, "LAK": -23.7, "HSE06": -23.3}, "η": {"r²SCAN": 0.74, "LAK": 0.7, "HSE06": 0.73}}, {"nucleus": "¹¹⁵In of atom 0", "is": "a metal with a share of the trapped electrons", "neighbours": "O at 2.13, 2.18, 2.22 and 2.25 Å; nearest metal Ga at 2.86 Å", "from_the_defect_Å": 1.76, "in_the_perfect_film": "O at 2.05, 2.09, 2.11, 2.14 and 2.20 Å; nearest metal Zn at 2.95 Å", "moved_from_there_Å": 0.35, "s_electrons_gained_in_r²SCAN": 0.07, "in_the_perfect_film_in_r²SCAN": {"C_Q_MHz": 390, "η": 0.23}, "C_Q_MHz": {"r²SCAN": 333, "LAK": 333, "HSE06": 355}, "η": {"r²SCAN": 0.22, "LAK": 0.18, "HSE06": 0.2}}], "other_atoms_within_4_Å": {"columns": "the atom (and its neighbours), its distance from the defect in Å, C_Q in MHz in the perfect film in r²SCAN, the same here in r²SCAN, LAK and HSE06, and η here in r²SCAN", "rows": ["Zn 61 (4 O, was 5 O) 2.37 22.2 30.7 31.3 31.0 0.50", "O 128 (InGaZn) 2.53 4.50 5.16 4.72 5.38 0.22", "O 89 (InGaZn2) 2.65 -3.00 -3.36 -3.17 -3.51 0.53", "O 124 (In2GaZn) 2.83 -2.17 1.34 1.23 1.39 0.66", "O 74 (GaZn2) 3.05 5.33 4.66 4.39 4.79 0.80", "O 111 (Ga2Zn) 3.12 4.11 4.63 4.34 4.76 0.68", "O 149 (In2Zn2) 3.17 3.02 2.30 2.15 2.41 0.44", "Zn 41 (4 O) 3.23 -29.4 30.5 31.0 -31.3 0.97", "O 122 (InGaZn) 3.23 5.44 5.49 5.01 5.70 0.65", "Zn 47 (4 O) 3.27 -20.3 -17.7 -18.0 -18.6 0.50", "Ga 23 (4 O) 3.59 -20.8 -18.3 -18.3 -19.3 0.68", "O 101 (In3Zn) 3.81 -1.94 2.73 2.67 2.80 0.35", "In 1 (5 O) 3.81 213 210 207 222 0.52", "Zn 46 (4 O) 3.85 -10.6 -13.3 -13.5 -13.7 0.50", "O 160 (InGaZn) 3.91 5.41 5.38 5.01 5.55 0.61", "O 131 (In2Ga) 3.93 5.40 5.57 5.21 5.81 0.67"]}, "run_times": ["r²SCAN ground state, with core levels and field gradients, in VASP, 2 runs (161 to 162 atoms): 554 to 559 s each on 16 vCPUs (AMD EPYC, Intel Xeon).", "LAK ground state, with core levels and field gradients, in VASP (161 atoms): 831 s on 16 vCPUs (AMD EPYC).", "HSE06 ground state, with core levels and field gradients, in VASP (161 atoms): 3,770 s on 16 vCPUs (AMD EPYC)."]}